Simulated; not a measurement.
{"material": "amorphous Hf₀.₇Ge₀.₃O₂ on GaN", "family": "amorphous insulators on GaN and silicon carbide", "design": {"channel": "GaN", "host": "Hf", "guest": "Ge", "share": 0.3, "nitrogen": 0}, "what": "one periodic stack of amorphous Hf₀.₇Ge₀.₃O₂ and GaN(0001), with two interfaces", "formula": "Ga120Hf26Ge11H18N120O83", "method": "Quenched from the melt with the learned potential PET-MAD, and partly relaxed in r²SCAN with the channel's inner planes held. The barriers use this stack's line-up, HSE06 edges for the channel, and dielectric-dependent PBE0 edges for the vibrating glass. The channel is two mirrored halves, whose backs are capped with hydrogen and face each other across a gap.", "check_against_measurements": {"summary": "Barriers for holes were compared with 18 photoemission values from three groups, mostly of simple oxides on GaN. A change of insulator within one group's values was 0.63 eV off, against 1.03 eV for predicting no change, but among the metal oxides alone it was hardly better than predicting no change. Barriers for electrons failed the same check (1.6 eV off, no better than no change), and oxynitrides, the interface's own dipole and the other properties are unchecked.", "properties": {"barrier for holes": {"bar": "missed, with an error in a change of 0.63 eV, where 0.5 was allowed and predicting no change gives 1.03", "least_change_taken_as_resolved": "0.65 eV"}}, "failed": {"barrier for electrons": "an error in a change of 1.63 eV, against a bar of 0.50 and 1.60 for predicting no change"}}, "known_limit": "Against 12 measured cases on GaN and SiC, ten of this method's conduction edges were within about 0.8 eV, as often high as low. MgO's was about 3 eV too low, and that of an oxide of Al and Ti 1.5 eV too high. So a change in the barrier for electrons between insulators was no better than predicting none.", "caveats": ["By our own rule, a cell is partly crystallised if its cations' strongest Bragg peak is over half a perfect crystal's. Glassy ones have 0.15 to 0.4 of it, and some lie between.", "The hybrid's gaps of these glasses can miss those of real films by about 2 eV either way. Silica's is 9.9 eV against a measured 8.9 (Afanas'ev and Stesmans, 2000), and MgO's barriers on GaN are 2.3 eV for holes and 0.1 for electrons, against a measured 1.2 and 2.8 (Supardan and colleagues, 2019)."], "against_photoemission": "This very pair wasn't compared. In the check's HfO₂ on GaN, the barrier for holes is 0.31 eV above the median of 2 series of measurements (whose values span 1.3 eV). This design may miss by another amount.", "quench_ps": 13.8, "partly_crystallised": false, "strongest_bragg_peak_of_the_cations": 0.203, "barriers_ev": {"electrons": 1.769, "holes": 1.132}, "r2scan_gap_at_one_k_point_ev": 2.351, "largest_force_left_ev_angstrom": 0.083, "structure_from_learned_potential": {"lattice_angstrom": [[9.567, 5.524, 0.0], [-9.567, 5.524, 0.0], [0.0, 0.0, 46.77]], "sites_fractional": [["Ga", 0.0065, 0.4999, 0.6022], ["Ga", 0.1658, 0.8322, 0.5982], ["Ga", 0.0002, 0.9926, 0.5989], ["Ga", 0.1644, 0.3272, 0.6003], ["Ga", 0.3347, 0.6666, 0.5977], ["Ga", 0.3332, 0.1623, 0.6016], ["Ga", 0.4973, 0.498, 0.6006], ["Ga", 0.6644, 0.8286, 0.6014], ["Ga", 0.4985, 0.9956, 0.6002], ["Ga", 0.6678, 0.3302, 0.593], ["Ga", 0.8325, 0.6622, 0.599], ["Ga", 0.8359, 0.1611, 0.6014], ["N", 0.1677, 0.6662, 0.5853], ["N", 0.3338, 0.9991, 0.5858], ["N", 0.1672, 0.1599, 0.586], ["N", 0.3307, 0.4959, 0.586], ["N", 0.5041, 0.8335, 0.5856], ["N", 0.4997, 0.3315, 0.587], ["N", 0.665, 0.6629, 0.5866], ["N", 0.8323, 0.9929, 0.5864], ["N", 0.6689, 0.1632, 0.5866], ["N", 0.8367, 0.4958, 0.5863], ["N", 0.9981, 0.8275, 0.5847], ["N", 0.9981, 0.3302, 0.5871], ["Ga", 0.1665, 0.6665, 0.5442], ["Ga", 0.3333, 0.0002, 0.5445], ["Ga", 0.1667, 0.1656, 0.5446], ["Ga", 0.3325, 0.4991, 0.5445], ["Ga", 0.5012, 0.8336, 0.5443], ["Ga", 0.4979, 0.333, 0.5441], ["Ga", 0.6664, 0.6668, 0.5448], ["Ga", 0.833, 0.9986, 0.5448], ["Ga", 0.6673, 0.1643, 0.5441], ["Ga", 0.8361, 0.5013, 0.544], ["Ga", 0.0001, 0.8332, 0.5438], ["Ga", 0.9997, 0.3331, 0.5453], ["N", 0.0, 0.5, 0.5307], ["N", 0.1667, 0.8333, 0.5307], ["N", 0.0, 0.0, 0.5307], ["N", 0.1667, 0.3333, 0.5307], ["N", 0.3333, 0.6667, 0.5307], ["N", 0.3333, 0.1667, 0.5307], ["N", 0.5, 0.5, 0.5307], ["N", 0.6667, 0.8333, 0.5307], ["N", 0.5, 0.0, 0.5307], ["N", 0.6667, 0.3333, 0.5307], ["N", 0.8333, 0.6667, 0.5307], ["N", 0.8333, 0.1667, 0.5307], ["Ga", 0.0, 0.5, 0.4888], ["Ga", 0.1667, 0.8333, 0.4888], ["Ga", 0.0, 0.0, 0.4888], ["Ga", 0.1667, 0.3333, 0.4888], ["Ga", 0.3333, 0.6667, 0.4888], ["Ga", 0.3333, 0.1667, 0.4888], ["Ga", 0.5, 0.5, 0.4888], ["Ga", 0.6667, 0.8333, 0.4888], ["Ga", 0.5, 0.0, 0.4888], ["Ga", 0.6667, 0.3333, 0.4888], ["Ga", 0.8333, 0.6667, 0.4888], ["Ga", 0.8333, 0.1667, 0.4888], ["N", 0.1667, 0.6667, 0.4752], ["N", 0.3333, 1.0, 0.4752], ["N", 0.1667, 0.1667, 0.4752], ["N", 0.3333, 0.5, 0.4752], ["N", 0.5, 0.8333, 0.4752], ["N", 0.5, 0.3333, 0.4752], ["N", 0.6667, 0.6667, 0.4752], ["N", 0.8333, 1.0, 0.4752], ["N", 0.6667, 0.1667, 0.4752], ["N", 0.8333, 0.5, 0.4752], ["N", 0.0, 0.8333, 0.4752], ["N", 1.0, 0.3333, 0.4752], ["Ga", 0.1667, 0.6667, 0.4333], ["Ga", 0.3333, 1.0, 0.4333], ["Ga", 0.1667, 0.1667, 0.4333], ["Ga", 0.3333, 0.5, 0.4333], ["Ga", 0.5, 0.8333, 0.4333], ["Ga", 0.5, 0.3333, 0.4333], ["Ga", 0.6667, 0.6667, 0.4333], ["Ga", 0.8333, 1.0, 0.4333], ["Ga", 0.6667, 0.1667, 0.4333], ["Ga", 0.8333, 0.5, 0.4333], ["Ga", 0.0, 0.8333, 0.4333], ["Ga", 1.0, 0.3333, 0.4333], ["N", 0.0, 0.5, 0.4196], ["N", 0.1667, 0.8333, 0.4196], ["N", 0.0, 0.0, 0.4196], ["N", 0.1667, 0.3333, 0.4196], ["N", 0.3333, 0.6667, 0.4196], ["N", 0.3333, 0.1667, 0.4196], ["N", 0.5, 0.5, 0.4196], ["N", 0.6667, 0.8333, 0.4196], ["N", 0.5, 0.0, 0.4196], ["N", 0.6667, 0.3333, 0.4196], ["N", 0.8333, 0.6667, 0.4196], ["N", 0.8333, 0.1667, 0.4196], ["Ga", 0.0, 0.5, 0.3778], ["Ga", 0.1667, 0.8333, 0.3778], ["Ga", 0.0, 0.0, 0.3778], ["Ga", 0.1667, 0.3333, 0.3778], ["Ga", 0.3333, 0.6667, 0.3778], ["Ga", 0.3333, 0.1667, 0.3778], ["Ga", 0.5, 0.5, 0.3778], ["Ga", 0.6667, 0.8333, 0.3778], ["Ga", 0.5, 0.0, 0.3778], ["Ga", 0.6667, 0.3333, 0.3778], ["Ga", 0.8333, 0.6667, 0.3778], ["Ga", 0.8333, 0.1667, 0.3778], ["N", 0.1667, 0.6667, 0.3641], ["N", 0.3333, 1.0, 0.3641], ["N", 0.1667, 0.1667, 0.3641], ["N", 0.3333, 0.5, 0.3641], ["N", 0.5, 0.8333, 0.3641], ["N", 0.5, 0.3333, 0.3641], ["N", 0.6667, 0.6667, 0.3641], ["N", 0.8333, 1.0, 0.3641], ["N", 0.6667, 0.1667, 0.3641], ["N", 0.8333, 0.5, 0.3641], ["N", 0.0, 0.8333, 0.3641], ["N", 1.0, 0.3333, 0.3641], ["H", 0.3333, 1.0, 0.3423], ["H", 0.1667, 0.1667, 0.3423], ["H", 0.3333, 0.5, 0.3423], ["H", 0.5, 0.8333, 0.3423], ["H", 0.6667, 0.6667, 0.3423], ["H", 0.6667, 0.1667, 0.3423], ["H", 0.8333, 0.5, 0.3423], ["H", 0.0, 0.8333, 0.3423], ["H", 1.0, 0.3333, 0.3423], ["Ga", 0.0013, 0.4996, 0.9997], ["Ga", 0.169, 0.8401, 0.9973], ["Ga", 0.0067, 0.0033, 0.0012], ["Ga", 0.1698, 0.3359, 0.002], ["Ga", 0.3342, 0.6665, 0.9998], ["Ga", 0.3413, 0.1734, 0.0008], ["Ga", 0.5058, 0.5038, 0.0015], ["Ga", 0.6658, 0.832, 0.0009], ["Ga", 0.5073, 0.0031, 0.9986], ["Ga", 0.6722, 0.3354, 0.0029], ["Ga", 0.839, 0.6693, 0.9992], ["Ga", 0.8359, 0.1671, 0.0018], ["N", 0.1692, 0.6717, 0.0119], ["N", 0.3385, 0.002, 0.0122], ["N", 0.1731, 0.1712, 0.0146], ["N", 0.3364, 0.5023, 0.0139], ["N", 0.4983, 0.8325, 0.0137], ["N", 0.5046, 0.338, 0.0153], ["N", 0.6734, 0.67, 0.014], ["N", 0.8354, 0.9986, 0.0138], ["N", 0.6707, 0.1664, 0.0147], ["N", 0.8403, 0.5052, 0.0142], ["N", 0.0047, 0.8366, 0.0136], ["N", 0.0016, 0.3341, 0.0145], ["Ga", 0.1671, 0.668, 0.0546], ["Ga", 0.3339, 0.9996, 0.0546], ["Ga", 0.1678, 0.1672, 0.056], ["Ga", 0.334, 0.5006, 0.0558], ["Ga", 0.4994, 0.8334, 0.0553], ["Ga", 0.5002, 0.3338, 0.0562], ["Ga", 0.6683, 0.6673, 0.0555], ["Ga", 0.8336, 0.9995, 0.0556], ["Ga", 0.6667, 0.1659, 0.0559], ["Ga", 0.8348, 0.5014, 0.0556], ["Ga", 0.0009, 0.8334, 0.0552], ["Ga", 0.9999, 0.3337, 0.056], ["N", 0.0, 0.5, 0.0692], ["N", 0.1667, 0.8333, 0.0692], ["N", 0.0, 0.0, 0.0692], ["N", 0.1667, 0.3333, 0.0692], ["N", 0.3333, 0.6667, 0.0692], ["N", 0.3333, 0.1667, 0.0692], ["N", 0.5, 0.5, 0.0692], ["N", 0.6667, 0.8333, 0.0692], ["N", 0.5, 0.0, 0.0692], ["N", 0.6667, 0.3333, 0.0692], ["N", 0.8333, 0.6667, 0.0692], ["N", 0.8333, 0.1667, 0.0692], ["Ga", 0.0, 0.5, 0.1111], ["Ga", 0.1667, 0.8333, 0.1111], ["Ga", 0.0, 0.0, 0.1111], ["Ga", 0.1667, 0.3333, 0.1111], ["Ga", 0.3333, 0.6667, 0.1111], ["Ga", 0.3333, 0.1667, 0.1111], ["Ga", 0.5, 0.5, 0.1111], ["Ga", 0.6667, 0.8333, 0.1111], ["Ga", 0.5, 0.0, 0.1111], ["Ga", 0.6667, 0.3333, 0.1111], ["Ga", 0.8333, 0.6667, 0.1111], ["Ga", 0.8333, 0.1667, 0.1111], ["N", 0.1667, 0.6667, 0.1247], ["N", 0.3333, 1.0, 0.1247], ["N", 0.1667, 0.1667, 0.1247], ["N", 0.3333, 0.5, 0.1247], ["N", 0.5, 0.8333, 0.1247], ["N", 0.5, 0.3333, 0.1247], ["N", 0.6667, 0.6667, 0.1247], ["N", 0.8333, 1.0, 0.1247], ["N", 0.6667, 0.1667, 0.1247], ["N", 0.8333, 0.5, 0.1247], ["N", 0.0, 0.8333, 0.1247], ["N", 1.0, 0.3333, 0.1247], ["Ga", 0.1667, 0.6667, 0.1666], ["Ga", 0.3333, 1.0, 0.1666], ["Ga", 0.1667, 0.1667, 0.1666], ["Ga", 0.3333, 0.5, 0.1666], ["Ga", 0.5, 0.8333, 0.1666], ["Ga", 0.5, 0.3333, 0.1666], ["Ga", 0.6667, 0.6667, 0.1666], ["Ga", 0.8333, 1.0, 0.1666], ["Ga", 0.6667, 0.1667, 0.1666], ["Ga", 0.8333, 0.5, 0.1666], ["Ga", 0.0, 0.8333, 0.1666], ["Ga", 1.0, 0.3333, 0.1666], ["N", 0.0, 0.5, 0.1803], ["N", 0.1667, 0.8333, 0.1803], ["N", 0.0, 0.0, 0.1803], ["N", 0.1667, 0.3333, 0.1803], ["N", 0.3333, 0.6667, 0.1803], ["N", 0.3333, 0.1667, 0.1803], ["N", 0.5, 0.5, 0.1803], ["N", 0.6667, 0.8333, 0.1803], ["N", 0.5, 0.0, 0.1803], ["N", 0.6667, 0.3333, 0.1803], ["N", 0.8333, 0.6667, 0.1803], ["N", 0.8333, 0.1667, 0.1803], ["Ga", 0.0, 0.5, 0.2221], ["Ga", 0.1667, 0.8333, 0.2221], ["Ga", 0.0, 0.0, 0.2221], ["Ga", 0.1667, 0.3333, 0.2221], ["Ga", 0.3333, 0.6667, 0.2221], ["Ga", 0.3333, 0.1667, 0.2221], ["Ga", 0.5, 0.5, 0.2221], ["Ga", 0.6667, 0.8333, 0.2221], ["Ga", 0.5, 0.0, 0.2221], ["Ga", 0.6667, 0.3333, 0.2221], ["Ga", 0.8333, 0.6667, 0.2221], ["Ga", 0.8333, 0.1667, 0.2221], ["N", 0.1667, 0.6667, 0.2358], ["N", 0.3333, 1.0, 0.2358], ["N", 0.1667, 0.1667, 0.2358], ["N", 0.3333, 0.5, 0.2358], ["N", 0.5, 0.8333, 0.2358], ["N", 0.5, 0.3333, 0.2358], ["N", 0.6667, 0.6667, 0.2358], ["N", 0.8333, 1.0, 0.2358], ["N", 0.6667, 0.1667, 0.2358], ["N", 0.8333, 0.5, 0.2358], ["N", 0.0, 0.8333, 0.2358], ["N", 1.0, 0.3333, 0.2358], ["H", 0.3333, 1.0, 0.2576], ["H", 0.1667, 0.1667, 0.2576], ["H", 0.3333, 0.5, 0.2576], ["H", 0.5, 0.8333, 0.2576], ["H", 0.6667, 0.6667, 0.2576], ["H", 0.6667, 0.1667, 0.2576], ["H", 0.8333, 0.5, 0.2576], ["H", 0.0, 0.8333, 0.2576], ["H", 1.0, 0.3333, 0.2576], ["O", 0.1185, 0.5338, 0.7466], ["Hf", 0.8338, 0.979, 0.6627], ["Hf", 0.3064, 0.3842, 0.8879], ["Hf", 0.0946, 0.3284, 0.8328], ["Hf", 0.773, 0.6473, 0.7177], ["O", 0.4887, 0.0041, 0.6382], ["O", 0.9397, 0.1327, 0.8265], ["O", 0.4931, 0.5054, 0.9088], ["O", 0.5849, 0.2664, 0.8088], ["O", 0.7218, 0.8842, 0.8014], ["O", 0.0689, 0.2773, 0.7307], ["Hf", 0.21, 0.2049, 0.6677], ["O", 0.8359, 0.7008, 0.8976], ["O", 0.6754, 0.3101, 0.8649], ["Hf", 0.2312, 0.4589, 0.7178], ["Ge", 0.0213, 0.1728, 0.948], ["Hf", 0.3173, 0.8877, 0.8334], ["O", 0.5183, 0.8416, 0.7425], ["O", 0.827, 0.1159, 0.639], ["Hf", 0.67, 0.5012, 0.8755], ["O", 0.2917, 0.6056, 0.6871], ["O", 0.8657, 0.6858, 0.9604], ["O", 0.4458, 0.0739, 0.8574], ["O", 0.4057, 0.7176, 0.9044], ["O", 0.2123, 0.7723, 0.8662], ["Ge", 0.6655, 0.2841, 0.7204], ["O", 0.5687, 0.1738, 0.693], ["O", 0.0116, 0.4921, 0.9604], ["O", 0.9116, 0.9561, 0.8688], ["O", 0.8709, 0.8064, 0.6854], ["O", 0.8016, 0.549, 0.8426], ["Hf", 0.4601, 0.4953, 0.7785], ["O", 0.9418, 0.7488, 0.7936], ["Hf", 0.7682, 0.7415, 0.7854], ["O", 0.1067, 0.3654, 0.7928], ["O", 0.0424, 0.7189, 0.6839], ["O", 0.7864, 0.8374, 0.7432], ["O", 0.2632, 0.0302, 0.8214], ["O", 0.8172, 0.2944, 0.7326], ["O", 0.9519, 0.6966, 0.7368], ["Hf", 0.6874, 0.0093, 0.9359], ["O", 0.3227, 0.6292, 0.9588], ["Hf", 0.1938, 0.6858, 0.6623], ["Ge", 0.2849, 0.7721, 0.8989], ["Ge", 0.8245, 0.0628, 0.7992], ["O", 0.5515, 0.204, 0.751], ["O", 0.191, 0.4436, 0.9114], ["O", 0.8538, 0.1465, 0.9614], ["O", 0.7492, 0.1779, 0.7965], ["Hf", 0.9899, 0.7367, 0.929], ["O", 0.1462, 0.3364, 0.9617], ["O", 0.4042, 0.6393, 0.7935], ["O", 0.9796, 0.9476, 0.6389], ["Hf", 0.5056, 0.6646, 0.9346], ["O", 0.2312, 0.045, 0.6891], ["O", 0.4581, 0.3628, 0.8626], ["O", 0.6548, 0.5814, 0.7572], ["Hf", 0.4065, 0.0524, 0.6694], ["O", 0.3438, 0.166, 0.6412], ["O", 0.4628, 0.9723, 0.7908], ["O", 0.1596, 0.8675, 0.9575], ["O", 0.9668, 0.3907, 0.8446], ["Hf", 0.1487, 0.8708, 0.7151], ["O", 0.4618, 0.8257, 0.8394], ["Ge", 0.5621, 0.1597, 0.8857], ["Hf", 0.0397, 0.6654, 0.7732], ["O", 0.8976, 0.1125, 0.7652], ["O", 0.8426, 0.6485, 0.6374], ["O", 0.1594, 0.2897, 0.6374], ["O", 0.2194, 0.1934, 0.9121], ["O", 0.4697, 0.2016, 0.9115], ["O", 0.3691, 0.1948, 0.9618], ["O", 0.3015, 0.492, 0.8513], ["Hf", 0.4052, 0.2206, 0.8298], ["O", 0.312, 0.8662, 0.6895], ["O", 0.3813, 0.5192, 0.7436], ["O", 0.0793, 0.9346, 0.9091], ["O", 0.6406, 0.6852, 0.863], ["O", 0.6576, 0.0933, 0.9016], ["O", 0.6759, 0.3412, 0.9649], ["Hf", 0.5574, 0.3705, 0.9403], ["O", 0.4835, 0.5079, 0.6394], ["O", 0.0138, 0.108, 0.6855], ["O", 0.9493, 0.1191, 0.9137], ["O", 0.7098, 0.45, 0.9125], ["Ge", 0.7752, 0.8111, 0.8848], ["O", 0.0517, 0.5313, 0.6398], ["Hf", 0.4759, 0.6448, 0.6623], ["O", 0.1489, 0.8298, 0.6379], ["Ge", 0.5835, 0.1477, 0.7831], ["O", 0.1293, 0.6555, 0.9192], ["O", 0.3493, 0.938, 0.9128], ["O", 0.355, 0.6943, 0.6369], ["Ge", 0.1558, 0.5214, 0.9404], ["O", 0.5954, 0.6897, 0.7006], ["Hf", 0.9627, 0.062, 0.7277], ["Hf", 0.2725, 0.048, 0.9311], ["O", 0.3056, 0.3664, 0.6921], ["O", 0.36, 0.3245, 0.8012], ["O", 0.759, 0.9864, 0.7037], ["Ge", 0.6449, 0.8357, 0.7231], ["O", 0.2263, 0.8122, 0.7486], ["O", 0.0802, 0.9864, 0.7361], ["O", 0.6823, 0.8389, 0.912], ["O", 0.0425, 0.0398, 0.9623], ["Ge", 0.9741, 0.7872, 0.656], ["Hf", 0.4784, 0.663, 0.8359], ["Hf", 0.973, 0.3437, 0.7613], ["O", 0.6042, 0.6081, 0.8099], ["Ge", 0.0554, 0.0758, 0.8907], ["O", 0.2094, 0.7381, 0.8014], ["Hf", 0.8053, 0.3895, 0.8279], ["Hf", 0.366, 0.7819, 0.7714], ["O", 0.652, 0.8127, 0.6428], ["O", 0.5499, 0.0124, 0.9605], ["O", 0.908, 0.4668, 0.7874], ["O", 0.148, 0.2148, 0.8638], ["O", 0.5184, 0.5166, 0.9619], ["O", 0.6336, 0.8209, 0.9619], ["O", 0.6977, 0.4506, 0.7099]]}, "structure_after_r2scan": {"lattice_angstrom": [[9.567, 5.524, 0.0], [-9.567, 5.524, 0.0], [0.0, 0.0, 46.77]], "sites_fractional": [["Ga", 0.0046, 0.5006, 0.6019], ["Ga", 0.1637, 0.8331, 0.5985], ["Ga", 0.9987, 0.994, 0.5992], ["Ga", 0.1643, 0.3293, 0.6009], ["Ga", 0.3327, 0.6688, 0.5977], ["Ga", 0.3316, 0.1631, 0.602], ["Ga", 0.4964, 0.5007, 0.6009], ["Ga", 0.6641, 0.8311, 0.601], ["Ga", 0.4968, 0.9969, 0.6006], ["Ga", 0.6668, 0.3315, 0.5937], ["Ga", 0.8313, 0.6636, 0.5989], ["Ga", 0.835, 0.1633, 0.6012], ["N", 0.166, 0.6676, 0.5853], ["N", 0.3322, 0.0001, 0.5861], ["N", 0.1661, 0.1618, 0.5865], ["N", 0.3299, 0.4982, 0.5862], ["N", 0.5028, 0.8351, 0.5857], ["N", 0.4985, 0.3332, 0.5875], ["N", 0.6639, 0.6646, 0.5865], ["N", 0.8319, 0.995, 0.5864], ["N", 0.6674, 0.1642, 0.5867], ["N", 0.8354, 0.4972, 0.5863], ["N", 0.997, 0.8294, 0.5848], ["N", 0.9984, 0.3316, 0.5871], ["Ga", 0.1664, 0.6669, 0.5442], ["Ga", 0.3331, 0.0002, 0.5447], ["Ga", 0.1665, 0.1659, 0.5449], ["Ga", 0.3323, 0.4994, 0.5447], ["Ga", 0.501, 0.8339, 0.5444], ["Ga", 0.4978, 0.3333, 0.5444], ["Ga", 0.6661, 0.667, 0.5448], ["Ga", 0.833, 0.9988, 0.5448], ["Ga", 0.667, 0.1645, 0.5443], ["Ga", 0.8358, 0.5012, 0.544], ["Ga", 0.0, 0.8335, 0.5439], ["Ga", 0.0, 0.3333, 0.5453], ["N", 0.0, 0.5, 0.5307], ["N", 0.1667, 0.8333, 0.5307], ["N", 0.0, 0.0, 0.5307], ["N", 0.1667, 0.3333, 0.5307], ["N", 0.3333, 0.6667, 0.5307], ["N", 0.3333, 0.1667, 0.5307], ["N", 0.5, 0.5, 0.5307], ["N", 0.6667, 0.8333, 0.5307], ["N", 0.5, 0.0, 0.5307], ["N", 0.6667, 0.3333, 0.5307], ["N", 0.8333, 0.6667, 0.5307], ["N", 0.8333, 0.1667, 0.5307], ["Ga", 0.0, 0.5, 0.4888], ["Ga", 0.1667, 0.8333, 0.4888], ["Ga", 0.0, 0.0, 0.4888], ["Ga", 0.1667, 0.3333, 0.4888], ["Ga", 0.3333, 0.6667, 0.4888], ["Ga", 0.3333, 0.1667, 0.4888], ["Ga", 0.5, 0.5, 0.4888], ["Ga", 0.6667, 0.8333, 0.4888], ["Ga", 0.5, 0.0, 0.4888], ["Ga", 0.6667, 0.3333, 0.4888], ["Ga", 0.8333, 0.6667, 0.4888], ["Ga", 0.8333, 0.1667, 0.4888], ["N", 0.1667, 0.6667, 0.4752], ["N", 0.3333, 1.0, 0.4752], ["N", 0.1667, 0.1667, 0.4752], ["N", 0.3333, 0.5, 0.4752], ["N", 0.5, 0.8333, 0.4752], ["N", 0.5, 0.3333, 0.4752], ["N", 0.6667, 0.6667, 0.4752], ["N", 0.8333, 1.0, 0.4752], ["N", 0.6667, 0.1667, 0.4752], ["N", 0.8333, 0.5, 0.4752], ["N", 0.0, 0.8333, 0.4752], ["N", 1.0, 0.3333, 0.4752], ["Ga", 0.1667, 0.6667, 0.4333], ["Ga", 0.3333, 1.0, 0.4333], ["Ga", 0.1667, 0.1667, 0.4333], ["Ga", 0.3333, 0.5, 0.4333], ["Ga", 0.5, 0.8333, 0.4333], ["Ga", 0.5, 0.3333, 0.4333], ["Ga", 0.6667, 0.6667, 0.4333], ["Ga", 0.8333, 1.0, 0.4333], ["Ga", 0.6667, 0.1667, 0.4333], ["Ga", 0.8333, 0.5, 0.4333], ["Ga", 0.0, 0.8333, 0.4333], ["Ga", 1.0, 0.3333, 0.4333], ["N", 0.0, 0.5, 0.4196], ["N", 0.1667, 0.8333, 0.4196], ["N", 0.0, 0.0, 0.4196], ["N", 0.1667, 0.3333, 0.4196], ["N", 0.3333, 0.6667, 0.4196], ["N", 0.3333, 0.1667, 0.4196], ["N", 0.5, 0.5, 0.4196], ["N", 0.6667, 0.8333, 0.4196], ["N", 0.5, 0.0, 0.4196], ["N", 0.6667, 0.3333, 0.4196], ["N", 0.8333, 0.6667, 0.4196], ["N", 0.8333, 0.1667, 0.4196], ["Ga", 0.0, 0.5, 0.3778], ["Ga", 0.1667, 0.8333, 0.3778], ["Ga", 0.0, 0.0, 0.3778], ["Ga", 0.1667, 0.3333, 0.3778], ["Ga", 0.3333, 0.6667, 0.3778], ["Ga", 0.3333, 0.1667, 0.3778], ["Ga", 0.5, 0.5, 0.3778], ["Ga", 0.6667, 0.8333, 0.3778], ["Ga", 0.5, 0.0, 0.3778], ["Ga", 0.6667, 0.3333, 0.3778], ["Ga", 0.8333, 0.6667, 0.3778], ["Ga", 0.8333, 0.1667, 0.3778], ["N", 0.1667, 0.6667, 0.3641], ["N", 0.3333, 1.0, 0.3641], ["N", 0.1667, 0.1667, 0.3641], ["N", 0.3333, 0.5, 0.3641], ["N", 0.5, 0.8333, 0.3641], ["N", 0.5, 0.3333, 0.3641], ["N", 0.6667, 0.6667, 0.3641], ["N", 0.8333, 1.0, 0.3641], ["N", 0.6667, 0.1667, 0.3641], ["N", 0.8333, 0.5, 0.3641], ["N", 0.0, 0.8333, 0.3641], ["N", 1.0, 0.3333, 0.3641], ["H", 0.3333, 1.0, 0.3423], ["H", 0.1667, 0.1667, 0.3423], ["H", 0.3333, 0.5, 0.3423], ["H", 0.5, 0.8333, 0.3423], ["H", 0.6667, 0.6667, 0.3423], ["H", 0.6667, 0.1667, 0.3423], ["H", 0.8333, 0.5, 0.3423], ["H", 0.0, 0.8333, 0.3423], ["H", 1.0, 0.3333, 0.3423], ["Ga", 0.9993, 0.4998, 0.9994], ["Ga", 0.1664, 0.84, 0.9969], ["Ga", 0.0029, 0.002, 0.001], ["Ga", 0.1663, 0.3341, 0.0016], ["Ga", 0.3314, 0.6662, 0.9995], ["Ga", 0.3387, 0.1731, 0.0004], ["Ga", 0.5027, 0.5034, 0.001], ["Ga", 0.6623, 0.8316, 0.0004], ["Ga", 0.5032, 0.0021, 0.9984], ["Ga", 0.6696, 0.3355, 0.0024], ["Ga", 0.8365, 0.6691, 0.999], ["Ga", 0.8321, 0.1666, 0.0016], ["N", 0.1669, 0.6717, 0.0118], ["N", 0.3355, 0.0019, 0.0121], ["N", 0.1703, 0.1698, 0.0144], ["N", 0.3332, 0.5015, 0.0137], ["N", 0.4955, 0.8322, 0.0137], ["N", 0.5021, 0.3379, 0.015], ["N", 0.6706, 0.6698, 0.0136], ["N", 0.8319, 0.9982, 0.0137], ["N", 0.6673, 0.1661, 0.0144], ["N", 0.838, 0.5047, 0.014], ["N", 0.0024, 0.8361, 0.0135], ["N", 0.9985, 0.3337, 0.0143], ["Ga", 0.1668, 0.6681, 0.0544], ["Ga", 0.3334, 0.9996, 0.0545], ["Ga", 0.1676, 0.1672, 0.0558], ["Ga", 0.3335, 0.5004, 0.0555], ["Ga", 0.499, 0.8333, 0.0553], ["Ga", 0.4998, 0.3338, 0.056], ["Ga", 0.668, 0.6673, 0.0553], ["Ga", 0.833, 0.9993, 0.0555], ["Ga", 0.6663, 0.166, 0.0558], ["Ga", 0.8346, 0.5014, 0.0554], ["Ga", 0.0006, 0.8333, 0.0551], ["Ga", 0.9995, 0.3337, 0.0558], ["N", 0.0, 0.5, 0.0692], ["N", 0.1667, 0.8333, 0.0692], ["N", 0.0, 0.0, 0.0692], ["N", 0.1667, 0.3333, 0.0692], ["N", 0.3333, 0.6667, 0.0692], ["N", 0.3333, 0.1667, 0.0692], ["N", 0.5, 0.5, 0.0692], ["N", 0.6667, 0.8333, 0.0692], ["N", 0.5, 0.0, 0.0692], ["N", 0.6667, 0.3333, 0.0692], ["N", 0.8333, 0.6667, 0.0692], ["N", 0.8333, 0.1667, 0.0692], ["Ga", 0.0, 0.5, 0.1111], ["Ga", 0.1667, 0.8333, 0.1111], ["Ga", 0.0, 0.0, 0.1111], ["Ga", 0.1667, 0.3333, 0.1111], ["Ga", 0.3333, 0.6667, 0.1111], ["Ga", 0.3333, 0.1667, 0.1111], ["Ga", 0.5, 0.5, 0.1111], ["Ga", 0.6667, 0.8333, 0.1111], ["Ga", 0.5, 0.0, 0.1111], ["Ga", 0.6667, 0.3333, 0.1111], ["Ga", 0.8333, 0.6667, 0.1111], ["Ga", 0.8333, 0.1667, 0.1111], ["N", 0.1667, 0.6667, 0.1247], ["N", 0.3333, 1.0, 0.1247], ["N", 0.1667, 0.1667, 0.1247], ["N", 0.3333, 0.5, 0.1247], ["N", 0.5, 0.8333, 0.1247], ["N", 0.5, 0.3333, 0.1247], ["N", 0.6667, 0.6667, 0.1247], ["N", 0.8333, 1.0, 0.1247], ["N", 0.6667, 0.1667, 0.1247], ["N", 0.8333, 0.5, 0.1247], ["N", 0.0, 0.8333, 0.1247], ["N", 1.0, 0.3333, 0.1247], ["Ga", 0.1667, 0.6667, 0.1666], ["Ga", 0.3333, 1.0, 0.1666], ["Ga", 0.1667, 0.1667, 0.1666], ["Ga", 0.3333, 0.5, 0.1666], ["Ga", 0.5, 0.8333, 0.1666], ["Ga", 0.5, 0.3333, 0.1666], ["Ga", 0.6667, 0.6667, 0.1666], ["Ga", 0.8333, 1.0, 0.1666], ["Ga", 0.6667, 0.1667, 0.1666], ["Ga", 0.8333, 0.5, 0.1666], ["Ga", 0.0, 0.8333, 0.1666], ["Ga", 1.0, 0.3333, 0.1666], ["N", 0.0, 0.5, 0.1803], ["N", 0.1667, 0.8333, 0.1803], ["N", 0.0, 0.0, 0.1803], ["N", 0.1667, 0.3333, 0.1803], ["N", 0.3333, 0.6667, 0.1803], ["N", 0.3333, 0.1667, 0.1803], ["N", 0.5, 0.5, 0.1803], ["N", 0.6667, 0.8333, 0.1803], ["N", 0.5, 0.0, 0.1803], ["N", 0.6667, 0.3333, 0.1803], ["N", 0.8333, 0.6667, 0.1803], ["N", 0.8333, 0.1667, 0.1803], ["Ga", 0.0, 0.5, 0.2221], ["Ga", 0.1667, 0.8333, 0.2221], ["Ga", 0.0, 0.0, 0.2221], ["Ga", 0.1667, 0.3333, 0.2221], ["Ga", 0.3333, 0.6667, 0.2221], ["Ga", 0.3333, 0.1667, 0.2221], ["Ga", 0.5, 0.5, 0.2221], ["Ga", 0.6667, 0.8333, 0.2221], ["Ga", 0.5, 0.0, 0.2221], ["Ga", 0.6667, 0.3333, 0.2221], ["Ga", 0.8333, 0.6667, 0.2221], ["Ga", 0.8333, 0.1667, 0.2221], ["N", 0.1667, 0.6667, 0.2358], ["N", 0.3333, 1.0, 0.2358], ["N", 0.1667, 0.1667, 0.2358], ["N", 0.3333, 0.5, 0.2358], ["N", 0.5, 0.8333, 0.2358], ["N", 0.5, 0.3333, 0.2358], ["N", 0.6667, 0.6667, 0.2358], ["N", 0.8333, 1.0, 0.2358], ["N", 0.6667, 0.1667, 0.2358], ["N", 0.8333, 0.5, 0.2358], ["N", 0.0, 0.8333, 0.2358], ["N", 1.0, 0.3333, 0.2358], ["H", 0.3333, 1.0, 0.2576], ["H", 0.1667, 0.1667, 0.2576], ["H", 0.3333, 0.5, 0.2576], ["H", 0.5, 0.8333, 0.2576], ["H", 0.6667, 0.6667, 0.2576], ["H", 0.6667, 0.1667, 0.2576], ["H", 0.8333, 0.5, 0.2576], ["H", 0.0, 0.8333, 0.2576], ["H", 1.0, 0.3333, 0.2576], ["O", 0.1324, 0.5548, 0.7483], ["Hf", 0.8314, 0.986, 0.663], ["Hf", 0.3011, 0.3834, 0.8874], ["Hf", 0.0842, 0.3363, 0.8336], ["Hf", 0.7559, 0.6497, 0.7179], ["O", 0.4853, 0.0077, 0.6385], ["O", 0.932, 0.14, 0.8267], ["O", 0.4877, 0.5049, 0.9082], ["O", 0.5631, 0.2606, 0.8073], ["O", 0.7167, 0.8963, 0.8007], ["O", 0.0647, 0.2906, 0.7307], ["Hf", 0.2075, 0.2061, 0.6686], ["O", 0.8307, 0.701, 0.8969], ["O", 0.6666, 0.3078, 0.864], ["Hf", 0.2343, 0.4596, 0.7169], ["Ge", 0.0093, 0.1696, 0.9482], ["Hf", 0.3163, 0.8892, 0.8296], ["O", 0.5034, 0.8491, 0.7422], ["O", 0.8307, 0.1242, 0.6389], ["Hf", 0.6598, 0.4999, 0.8747], ["O", 0.2813, 0.5986, 0.6859], ["O", 0.8609, 0.6853, 0.9601], ["O", 0.4325, 0.0745, 0.8559], ["O", 0.4006, 0.7202, 0.9039], ["O", 0.2078, 0.7671, 0.8627], ["Ge", 0.6597, 0.2878, 0.7204], ["O", 0.5658, 0.1797, 0.6923], ["O", 0.0102, 0.4975, 0.96], ["O", 0.9062, 0.9581, 0.8686], ["O", 0.8643, 0.8119, 0.6854], ["O", 0.7821, 0.5452, 0.8402], ["Hf", 0.4493, 0.5049, 0.7796], ["O", 0.9314, 0.7646, 0.795], ["Hf", 0.7562, 0.7517, 0.7854], ["O", 0.0958, 0.3733, 0.7935], ["O", 0.0317, 0.7173, 0.6841], ["O", 0.7752, 0.8476, 0.7433], ["O", 0.2516, 0.0263, 0.8189], ["O", 0.8192, 0.3123, 0.7315], ["O", 0.9353, 0.7027, 0.7371], ["Hf", 0.6742, 0.0071, 0.9353], ["O", 0.3176, 0.6307, 0.9586], ["Hf", 0.1834, 0.6848, 0.6627], ["Ge", 0.2786, 0.7721, 0.8957], ["Ge", 0.8163, 0.0752, 0.7995], ["O", 0.5465, 0.1982, 0.7501], ["O", 0.1904, 0.4455, 0.912], ["O", 0.8411, 0.1436, 0.961], ["O", 0.7329, 0.1808, 0.7978], ["Hf", 0.9839, 0.7366, 0.9285], ["O", 0.1372, 0.3299, 0.9619], ["O", 0.3864, 0.6373, 0.7966], ["O", 0.9775, 0.9528, 0.6393], ["Hf", 0.4983, 0.6629, 0.9339], ["O", 0.2239, 0.0455, 0.689], ["O", 0.449, 0.3629, 0.8615], ["O", 0.6393, 0.5904, 0.7567], ["Hf", 0.4004, 0.0515, 0.67], ["O", 0.3381, 0.1658, 0.6416], ["O", 0.4464, 0.9603, 0.7903], ["O", 0.156, 0.8672, 0.9571], ["O", 0.9536, 0.3968, 0.8437], ["Hf", 0.1321, 0.8729, 0.7156], ["O", 0.4633, 0.835, 0.8414], ["Ge", 0.5509, 0.1556, 0.8841], ["Hf", 0.0256, 0.6812, 0.7748], ["O", 0.8893, 0.1286, 0.7652], ["O", 0.8361, 0.6527, 0.6373], ["O", 0.1662, 0.3, 0.6385], ["O", 0.218, 0.1914, 0.9104], ["O", 0.4654, 0.2014, 0.9109], ["O", 0.3635, 0.1932, 0.9613], ["O", 0.2904, 0.4946, 0.8523], ["Hf", 0.3858, 0.2166, 0.8285], ["O", 0.3022, 0.8639, 0.6894], ["O", 0.3727, 0.5595, 0.7459], ["O", 0.0718, 0.9345, 0.9092], ["O", 0.6339, 0.687, 0.863], ["O", 0.6447, 0.0877, 0.9004], ["O", 0.6707, 0.3412, 0.9644], ["Hf", 0.5529, 0.3701, 0.9395], ["O", 0.482, 0.5189, 0.6396], ["O", 0.0097, 0.1159, 0.686], ["O", 0.9485, 0.1254, 0.9131], ["O", 0.7039, 0.4506, 0.9117], ["Ge", 0.7703, 0.8122, 0.8846], ["O", 0.0447, 0.5313, 0.6396], ["Hf", 0.4745, 0.6581, 0.6613], ["O", 0.1422, 0.8302, 0.638], ["Ge", 0.5616, 0.1343, 0.783], ["O", 0.1243, 0.6569, 0.9173], ["O", 0.3389, 0.9366, 0.9101], ["O", 0.3493, 0.7032, 0.6368], ["Ge", 0.1531, 0.5299, 0.9392], ["O", 0.5851, 0.6981, 0.7007], ["Hf", 0.9526, 0.072, 0.7282], ["Hf", 0.2684, 0.0473, 0.9303], ["O", 0.3096, 0.3603, 0.6956], ["O", 0.3479, 0.3293, 0.8], ["O", 0.7497, 0.9926, 0.7033], ["Ge", 0.6325, 0.8446, 0.7236], ["O", 0.2079, 0.8186, 0.7484], ["O", 0.0687, 0.9951, 0.736], ["O", 0.6779, 0.8389, 0.9121], ["O", 0.0272, 0.0337, 0.9621], ["Ge", 0.9672, 0.7896, 0.6563], ["Hf", 0.4682, 0.6683, 0.8377], ["Hf", 0.9711, 0.3601, 0.7613], ["O", 0.5932, 0.6164, 0.8096], ["Ge", 0.0509, 0.0772, 0.8902], ["O", 0.1988, 0.7318, 0.7993], ["Hf", 0.7886, 0.386, 0.8264], ["Hf", 0.3241, 0.7296, 0.7653], ["O", 0.6502, 0.8213, 0.6422], ["O", 0.5368, 0.0104, 0.96], ["O", 0.8993, 0.4769, 0.7862], ["O", 0.1404, 0.2168, 0.863], ["O", 0.5131, 0.5161, 0.9615], ["O", 0.6219, 0.8194, 0.9617], ["O", 0.6824, 0.453, 0.7111]]}, "definitions": "The barrier for holes is the channel's valence edge less the insulator's, and that for electrons is the insulator's conduction edge less the channel's. By our own rule, the glass's valence edge passes over one filled level for every 20 anions, which in oxides usually puts it 0.2 to 0.7 eV under the highest, and with nitrogen can put it further. Its conduction edge passes over up to as many empty levels that are spread over fewer than ten atoms.", "run_times": ["r²SCAN and HSE06 on the channel's crystal (4 atoms): 11 s on 16 vCPUs (Intel Xeon).", "melt, quench and vibrations of the glass with PET-MAD, 6 runs (102 atoms): 838 to 933 s each on 4 vCPUs (Intel Xeon).", "r²SCAN relaxation of the glass in the DFT code, 6 runs (102 atoms): 213 to 309 s each on 16 vCPUs (AMD EPYC).", "levels of the glass in the DFT code, once with HSE06 and twice with dielectric-dependent PBE0, 6 runs (102 atoms): 456 to 827 s each on 16 vCPUs (AMD EPYC, Intel Xeon).", "melt and quench of the insulator on the channel with PET-MAD, 10 runs (288 atoms): 649 to 4,787 s each on 16 vCPUs (AMD EPYC, Intel Xeon).", "r²SCAN relaxation of the stack in the DFT code, 10 runs (378 atoms): 371 to 829 s each on 16 vCPUs (AMD EPYC, Intel Xeon)."]}